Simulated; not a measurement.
{"formula": "Bi2CuPdO6", "space_group": "P2_1/c", "property": "relaxed structure and formation energy", "method": {"name": "r²SCAN+U (U = 3 eV on Cu)", "program": "dft", "known_error": "On oxides, oxysalts and halides of mono- and divalent Cu in our tests, each left out of the fit of its elements' energies, it missed measured formation enthalpies by 0.02 eV per atom on average. Its competing phases and elements may have used any of our builds. Put on one zero, their energies agreed within 0.13 meV per atom in nine of ten, but about one magnetic run in fifty ended in another state."}, "notes": ["A learned potential took the relaxation's first steps, and DFT finished it. No distortion of lower symmetry was looked for, except any that an order of spins or orbitals brings, so the crystal may be unstable against one.", "The values with spin–orbit coupling rest on a further run, with no atom moved and the spins started along c. All the others leave it out. In our tests on four compounds of Pb, formation energies lay 0.12 eV per atom below measured enthalpies on average without the coupling, and 0.03 below with it.", "The hull is built from a list of measured and predicted phases of these elements, in the same method. Most of those were relaxed by a learned potential and then loosely by DFT, which in a few left the potential's cell as it was.", "The energies of the metals with a U, and of O₂, F₂ and Cl₂, each have a shift that is fitted to measured formation enthalpies.", "A label such as O1 counts that element's sites, in the structure's order.", "Our list of phases has no other structure of this formula, so none was compared.", "Its gap is called direct or indirect in the zone of the magnetic cell, which is twice as large as the crystal's primitive cell and folds its bands.", "In our tests on ten oxides and oxychlorides of divalent Cu, the gap in r²SCAN with a U missed measured ones by 0.4 eV on average, and was from 1.0 too narrow to 0.4 too wide.", "r²SCAN+U can choose the wrong magnetic order, or give one to a crystal that really has none.", "Where Cu is beyond divalent, the gap and the moments can be false: r²SCAN with a U gave both to LaCuO₃, whose films are paramagnetic metals (Wang et al., arXiv:2504.07369, 2025)."], "caution": "Some of these results are doubtful; see the notes after them.", "structure": {"cell": {"a": 5.384, "b": 5.51, "c": 10.125, "beta": 122.42}, "sites": [["Bi", "4e", 0.2128, 0.0586, 0.7194], ["Cu", "2a", 0, 0, 0], ["Pd", "2d", 0.5, 0, 0.5], ["O", "4e", 0.1667, 0.1893, 0.4872], ["O", "4e", 0.216, 0.715, 0.4328], ["O", "4e", 0.3655, 0.0481, 0.2751]], "relaxed_in": "r²SCAN+U (U = 3 eV on Cu)", "before_relaxation": {"source": "a calculated one from the Alexandria database", "space_group": "P2_1/c", "cell": {"a": 5.46, "b": 5.501, "c": 10.299, "beta": 121.57}, "sites": [["Bi", "4e", 0.2087, 0.0536, 0.717], ["Cu", "2a", 0, 0, 0], ["Pd", "2d", 0.5, 0, 0.5], ["O", "4e", 0.1583, 0.193, 0.4854], ["O", "4e", 0.2088, 0.7073, 0.4276], ["O", "4e", 0.377, 0.0531, 0.2784]]}}, "values": {"formation_energy_eV_per_atom": -1.0, "energy_above_hull_meV_per_atom": 63, "band_gap_eV": 0.68, "gap_is_direct": false, "least_direct_gap_eV": 0.71, "density_g_per_cm3": 8.96, "volume_Å3_per_atom": 12.68, "magnetic_order": "antiferromagnetic", "kind_of_order_is_decided_in_this_method": true, "net_moment_μB_per_formula_unit": 0.0, "formation_energy_with_spin_orbit_eV_per_atom": -0.908, "band_gap_with_spin_orbit_eV": 0.66, "dimensions_of_bonding": 3, "is_polar": false, "nearest_neighbours_Å": {"Cu–O": 1.97, "Pd–O": 2.0, "Bi–O": 2.28}, "neighbours": {"Bi": "6 O at 2.28 to 2.63 Å", "Cu": "6 O (2 at 1.97, 2 at 2.02 and 2 at 2.41 Å) [CuO₆ octahedron, uneven bonds, angles 79 to 101°]", "Pd": "6 O (2 at 2.00, 2 at 2.02 and 2 at 2.04 Å) [PdO₆ octahedron, angles 84 to 96°]", "O1": "1 Cu at 1.97 Å, 1 Pd at 2.02 Å (Cu–O–Pd 150°) and 2 Bi at 2.34 and 2.42 Å", "O2": "1 Cu at 2.02 Å, 1 Pd at 2.04 Å (Cu–O–Pd 144°) and 2 Bi at 2.33 and 2.63 Å", "O3": "1 Pd at 2.00 Å, 2 Bi at 2.28 and 2.32 Å and 1 Cu at 2.41 Å"}, "shortest_distances_of_other_pairs_Å": {"Bi–Cu": 3.07, "Bi–Pd": 3.26, "Bi–Bi": 3.81, "Cu–Pd": 3.85}, "lowest_mixture_of_other_formulas": [{"formula": "Bi3Pd3O11", "space_group": "Pn-3", "share_of_atoms": 0.486, "formation_energy_eV_per_atom": -0.98, "structure_is_by_analogy": true}, {"formula": "Bi2CuO4", "space_group": "P4/ncc", "share_of_atoms": 0.4, "formation_energy_eV_per_atom": -1.241, "structure_is_from": "the Materials Project"}, {"formula": "CuO", "space_group": "C2/c", "share_of_atoms": 0.057, "formation_energy_eV_per_atom": -0.813, "structure_is_from": "the Materials Project"}, {"formula": "CuPdO2", "space_group": "Pmna", "share_of_atoms": 0.057, "formation_energy_eV_per_atom": -0.774, "structure_is_from": "the Materials Project"}], "energy_above_that_mixture_meV_per_atom": 63}, "notes_on_the_results": {"notes": ["Through its 6 O, Bi shares a face with 1 Cu, edges with 1 Bi and 2 Pd, and corners with 4 Bi (Bi–O–Bi 101 to 118°), 3 Cu and 2 Pd. Through its 6 O, Cu shares faces with 2 Bi, and corners with 6 Bi and 6 Pd. Through its 6 O, Pd shares edges with 4 Bi, and corners with 4 Bi and 6 Cu.", "The formation energy is relative to rhombohedral Bi, Cu's fitted energy, fcc Pd (ferromagnetic in r²SCAN, unlike the real metal; the moments lower that metal by about 10 meV per Pd atom) and O₂'s fitted energy.", "Occupations of the d shells' natural orbitals, out of 1 for each spin, with U = 3 eV on Cu: Cu, majority 1.00 × 3, 0.98, 0.97 and minority 1.00 × 2, 0.99, 0.98, 0.39.", "The electrons with a U may settle in several states, and this is the lowest that a search found in this cell.", "Spin–orbit coupling changes the gap by at most a third, and on average narrows the direct gaps by under a third of the least one, so the bands are taken not to be inverted by it. Its band edges weren't searched for again with spin–orbit coupling, so its gap with that may be too wide."]}, "run_times": {"relaxation_and_ground_state": ["The learned potential PET-MAD, first guess at the structure, which DFT may not use (20 atoms): 14 s on 4 vCPUs (AMD EPYC).", "r²SCAN+U single point, 3 runs (20 atoms): from 9 s (72 k-points, light settings) to 53 s (36 k-points, spin-polarised) on 4 vCPUs, summing to 89 s.", "r²SCAN+U single point, 15 runs (spin-polarised): from 7 s (20 atoms, 96 k-points, light settings) to 82 s (40 atoms, 96 k-points) on 16 vCPUs, summing to 8.6 min.", "r²SCAN+U search for the lowest filling of the orbitals (20 atoms, 12 k-points, spin-polarised, light settings): 1.9 min on 4 vCPUs (Intel Xeon).", "r²SCAN+U search for the lowest filling of the orbitals (40 atoms, 8 k-points, spin-polarised, light settings): 10 s on 16 vCPUs (AMD EPYC).", "r²SCAN+U relaxation (20 atoms, 72 k-points, spin-polarised, 8 steps): 39 s on 16 vCPUs (Intel Xeon).", "r²SCAN+U single point with band energies, 3 runs (40 atoms, spin-polarised): from 29 s (30 k-points, bands at 14 k-points) to 2.8 min (96 k-points, bands at 170 k-points) on 16 vCPUs (Intel Xeon), summing to 5.7 min.", "r²SCAN+U+SOC single point with band energies (40 atoms, 30 k-points, bands at 14 k-points): 3.8 min on 16 vCPUs (Intel Xeon).", "Together these used 5.3 vCPU-hours."]}}